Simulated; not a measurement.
{"formula": "V2NiPd", "space_group": "P4/mmm", "property": "magnetic ground state among collinear orders", "method": {"name": "r²SCAN", "program": "dft", "known_error": "On metals of V to Ni other than oxides and halides in our tests, it told rightly whether a magnet has a net moment or is an antiferromagnet in 82 of 96, made strong magnets' net moments 14% too large on average, and gave moments to 13 of 22 that have no magnetic order. Its competing phases and elements may have used any of our builds. Put on one zero, their energies agreed within 0.13 meV per atom in nine of ten, but about one magnetic run in fifty ended in another state."}, "notes": ["The moments are spins alone, and a site's is that within a sphere whose radius is about 0.4 of its atom's shortest bond.", "Plain r²SCAN's moments in the antiferromagnetic metals that we tested were about right where the measured ones are large, but 1 to 2 μB too high where those are about 2 μB or less. Plain r²SCAN also gives moments, small or large, to many metals that have no magnetic order."], "caution": "Some of these results are doubtful; see the notes after them.", "structure": {"cell": {"a": 2.634, "c": 7.485}, "sites": [["V", "2g", 0, 0, 0.2341], ["Ni", "1c", 0.5, 0.5, 0], ["Pd", "1d", 0.5, 0.5, 0.5]], "relaxed_in": "r²SCAN", "starting_structure": "a calculated one from the Alexandria database"}, "values": {"magnetic_order": "antiferromagnetic", "kind_of_order_is_decided_in_this_method": true, "net_moment_μB_per_formula_unit": 0.0, "site_moments_μB": {"V": [0.97, -0.97]}, "list_of_orders": [{"order": "the ground state's order (spins opposed in all of the V–V pairs at 2.60 Å, none at 3.54 Å and none at 4.00 Å)", "energy_meV_per_magnetic_atom": -26}, {"order": "spins opposed in all of the V–V pairs at 2.60 Å, none at 3.54 Å and all at 4.00 Å (0.7 μB on V)", "energy_meV_per_magnetic_atom": -18.9}, {"order": "spins opposed in all of the V–V pairs at 2.60 Å, all at 3.54 Å and none at 4.00 Å (0.7 μB on V)", "energy_meV_per_magnetic_atom": -15.0}, {"order": "parallel spins (0.1 μB on V and 0.2 μB on Ni)", "energy_meV_per_magnetic_atom": 0}]}, "ground_state": {"method": "r²SCAN", "program": "dft", "energy_above_hull_meV_per_atom": 64}, "notes_on_the_results": {"notes": ["By their coarse meshes of k-points, the list's energies can be several meV off.", "Spins are opposed in all of the V–V pairs at 2.63 Å and in none at 3.50 Å. The spins form alternating (110) layers, 1.9 Å apart.", "This is the lowest state found from 15 collinear starts. The list's distances and energies, per V, are from rougher runs with fewer k-points, on the structure relaxed from parallel spins. With the two compared states relaxed and with the full k-points, this state lies 33 meV per V below parallel spins. The list leaves out further states, from −10.7 up."]}}